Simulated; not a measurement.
{"material": "bilayer TaNi₂TeSe", "family": "van der Waals bilayers", "design": {"layer": "TaNi2TeSe"}, "joint": "bilayer TaNi₂TeSe", "method": "Two layers in vacuum, at 0 K, with their atoms and lattice relaxed in r²SCAN+rVV10 (PAW, 500 eV, and 700 eV for the lattice). They are also pressed up to 1.2 Å closer and relaxed again, and the lower minimum is kept. Stiffnesses are those between the layers' centres of mass, with each plane of atoms free to move as a whole, and that for shear is the mean of two directions. The parted layers keep the joint's lattice. Where a crystal has two unlike gaps that alternate, only one is calculated. Band gaps are found on a k-mesh, where any spin–orbit shift is r²SCAN's, and any shift to HSE06 is interpolated from a mesh that may be coarser. Energies and forces have no spin–orbit coupling or dipole correction. No other stacking, magnetic order or charge-density wave is sought.", "check_against_measurements": {"summary": "Against the shear modes of few-layer graphene, hBN and 18 stacks of chalcogenides, measured by Raman scattering or pump and probe, the mean shear stiffness was 38% off in a change between two of them, and it met the check's bar only without Bi₂Te₃ (Zhao et al., 2014), which had been set aside beforehand. It was too low in every case, and by 26 to 62% in the tellurides, among them MnBi₂Te₄ (Bartram et al., 2022), the only magnet or ternary, and one crystal's softer direction was threefold off (Froehlicher et al., 2017). Against breathing modes the normal stiffness was too low in 17 of 20 crystals, and most of its error is from Bi₂Te₃ and MnBi₂Te₄, whose measurements others contradict. The gap was 0.15 Å wider on average than 26 bulk crystals' (Crystallography Open Database), or 0.08 Å without the four whose outermost atoms are pnictogens. The work of separation missed its bar, and at 0.19 J/m² off in a change did no better than predicting none.", "properties": {"shear stiffness": {"bar": "met", "least_change_taken_as_resolved": "40%"}, "normal stiffness": {"bar": "missed, with an error in a change of 76% on all 20 crystals, against a bar of 28%, and 104% for predicting no change", "least_change_taken_as_resolved": "80%"}, "gap between the layers": {"bar": "missed, with an error in a change of 0.33 Å, against a bar of 0.15, and 0.64 for predicting no change", "least_change_taken_as_resolved": "0.35 Å"}}, "failed": {"work of separation": "an error in a change of 0.19 J/m², against a bar of 0.10 and 0.19 for predicting no change"}}, "start": "The layers began as they lie in a library's structure of the crystal, which a learned potential had relaxed. Their gap began at 3.54 Å. Once relaxed, they were pressed 1.2 Å closer and relaxed again, which led to the same energy, within 0.002 J/m².", "spins": "The spins began parallel. The cell's moment is 0.00 μB.", "k_mesh": [16, 9], "values": {"normal_stiffness_GPa_per_nm": 53.8, "breathing_mode_per_cm": 20.1, "breathing_mode_share_of_rigid_motion": 1.0, "shear_stiffness_GPa_per_nm": 14.4, "shear_modes_per_cm": [9.9, 10.9], "gap_between_outermost_nuclei_angstrom": 3.283, "nearest_atoms": "Te–Se", "nearest_distance_angstrom": 3.9, "work_of_separation_J_per_m2": 0.363, "rigid_pull_angstrom_and_J_per_m2": [[-0.3635, 0.0532], [-0.1835, 0.0115], [-0.0035, 0.0], [0.1765, 0.0077], [0.3565, 0.027], [0.5365, 0.0523], [0.7165, 0.0801], [0.8965, 0.108], [1.0765, 0.1347]], "one_layer_as_it_lies_in_the_joint": {"method": "r²SCAN+rVV10 without spin–orbit coupling", "band_gap_eV": 0}, "bilayer": {"method": "r²SCAN+rVV10 without spin–orbit coupling", "band_gap_eV": 0}}, "structure_before_relaxing": {"lattice_angstrom": [[3.4997, 0.0, 0.0], [0.0, 6.5779, 0.0], [0.0, 0.0, 29.16]], "symbols": ["Ta", "Ni", "Ta", "Ni", "Ni", "Se", "Te", "Ni", "Se", "Te", "Ta", "Ni", "Ni", "Ta", "Se", "Ni", "Te", "Ni", "Se", "Te"], "positions_angstrom": [[2.625, 5.877, 9.842], [0.875, 4.594, 11.447], [2.625, 2.588, 10.728], [0.875, 0.572, 11.414], [0.875, 3.861, 9.156], [0.875, 5.858, 7.824], [2.625, 5.874, 12.812], [0.875, 1.305, 9.124], [0.875, 2.569, 12.746], [2.625, 2.585, 7.759], [0.875, 0.701, 19.318], [2.625, 6.006, 17.746], [2.625, 5.273, 20.036], [0.875, 3.99, 18.432], [2.625, 0.72, 21.336], [2.625, 2.717, 20.004], [0.875, 0.703, 16.348], [2.625, 1.984, 17.713], [2.625, 4.009, 16.414], [0.875, 3.992, 21.401]], "layer": [0, 0, 0, 0, 0, 0, 0, 0, 0, 0, 1, 1, 1, 1, 1, 1, 1, 1, 1, 1]}, "structure": {"lattice_angstrom": [[3.4714, 0.0, 0.0], [0.0, 6.4371, 0.0], [0.0, 0.0, 29.16]], "symbols": ["Ta", "Ni", "Ta", "Ni", "Ni", "Se", "Te", "Ni", "Se", "Te", "Ta", "Ni", "Ni", "Ta", "Se", "Ni", "Te", "Ni", "Se", "Te"], "positions_angstrom": [[2.604, 5.82, 9.973], [0.868, 4.577, 11.573], [2.604, 2.601, 10.871], [0.868, 0.627, 11.569], [0.868, 3.843, 9.283], [0.868, 5.82, 7.983], [2.604, 5.817, 12.94], [0.868, 1.361, 9.28], [0.868, 2.603, 12.869], [2.604, 2.603, 7.9], [0.868, 0.617, 19.191], [2.604, 5.81, 17.595], [2.604, 5.076, 19.883], [0.868, 3.836, 18.292], [2.604, 0.617, 21.181], [2.604, 2.594, 19.881], [0.868, 0.62, 16.223], [2.604, 1.86, 17.591], [2.604, 3.834, 16.295], [0.868, 3.834, 21.264]], "layer": [0, 0, 0, 0, 0, 0, 0, 0, 0, 0, 1, 1, 1, 1, 1, 1, 1, 1, 1, 1]}, "run_times": ["r²SCAN+rVV10 relaxation of the lattice in the DFT code, 2 runs (20 atoms): 905 to 1,571 s each on 16 vCPUs (Intel Xeon).", "r²SCAN+rVV10 relaxation, 3 runs (10 to 20 atoms): 124 to 262 s each on 16 vCPUs (AMD EPYC, Intel Xeon).", "r²SCAN+rVV10 single points, 102 runs (20 atoms): 49 to 695 s each on 16 vCPUs (AMD EPYC, Intel Xeon).", "r²SCAN+rVV10 band edges, 2 runs (10 to 20 atoms): 186 to 316 s each on 16 vCPUs (AMD EPYC)."]}